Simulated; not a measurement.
{"formula": "RbAgNpS3", "space_group": "Cmcm", "property": "magnetic ground state among collinear orders", "method": {"name": "r²SCAN+rVV10", "program": "dft", "known_error": "On compounds of Ce, Yb and the actinides in our tests, it told rightly whether a magnet has a net moment or is an antiferromagnet in 29 of 41, and gave moments to 30 of 43 that have no magnetic order."}, "notes": ["The moments are spins alone, and a site's is that within a sphere whose radius is about 0.4 of its atom's shortest bond.", "A label such as S1 counts that element's sites, in the structure's order.", "The values with spin–orbit coupling rest on a further run, with no atom moved and the spins started along c. All the others leave it out. A small change in an actinide's spin doesn't show that the coupling matters little.", "A partly filled 5f shell has several states in r²SCAN, and a calculation can end in one that is up to 0.1 eV per atom above the lowest, with another gap and another ranking of the magnetic orders.", "The moments on neptunium are the spins alone, without the orbital moment, which opposes the spin and is usually as large or larger. The real moments on neptunium, and their order, may be quite different, or they may vanish.", "r²SCAN puts the filled 5f levels of neptunium too high and the empty ones too low, so the real gap may be much wider than r²SCAN's.", "With spin–orbit coupling a gap in r²SCAN+rVV10 is usually too narrow, so it needn't be nearer the real one than the gap without."], "caution": "Some of these results are doubtful; see the notes after them.", "structure": {"cell": {"a": 4.092, "b": 14.33, "c": 10.448}, "sites": [["Rb", "4c", 0, 0.259, 0.25], ["Ag", "4c", 0, 0.5456, 0.25], ["Np", "4a", 0, 0, 0], ["S", "4c", 0, 0.9407, 0.25], ["S", "8f", 0, 0.3766, 0.5393]], "relaxed_in": "r²SCAN+rVV10", "starting_structure": "a calculated one from the Open Quantum Materials Database"}, "values": {"magnetic_order": "ferromagnetic", "kind_of_order_is_decided_in_this_method": false, "net_moment_μB_per_formula_unit": 3.0, "magnetisation_T": 0.23, "site_moments_μB": {"Np": 2.99, "S1": -0.06, "S2": -0.06}, "with_spin_orbit": {"sizes_of_spin_moments_μB": {"Np": 2.83}, "net_spin_moment_μB_per_formula_unit": 2.87}, "without_it_on_the_same_k_points": {"sizes_of_spin_moments_μB": {"Np": 2.99}, "net_spin_moment_μB_per_formula_unit": 3.0}, "list_of_orders": [{"order": "spins opposed in none of the Np–Np pairs at 4.09 Å, none at 5.22 Å and all at 7.45 Å", "energy_meV_per_magnetic_atom": -0.1}, {"order": "parallel spins", "energy_meV_per_magnetic_atom": 0}, {"order": "spins opposed in none of the Np–Np pairs at 4.09 Å, half at 5.22 Å and all at 7.45 Å", "energy_meV_per_magnetic_atom": 4.3}, {"order": "spins opposed in none of the Np–Np pairs at 4.09 Å, half at 5.22 Å and none at 7.45 Å", "energy_meV_per_magnetic_atom": 4.4}, {"order": "spins opposed in none of the Np–Np pairs at 4.09 Å, all at 5.22 Å and all at 7.45 Å", "energy_meV_per_magnetic_atom": 8.7}]}, "ground_state": {"method": "r²SCAN+rVV10", "program": "dft", "energy_above_hull_meV_per_atom": 0}, "notes_on_the_results": {"notes": ["By their coarse meshes of k-points, the list's energies can be several meV off.", "The magnetic order is undecided, since the lowest states are too close to rank with confidence. One of them has opposed spins and no net moment, and the values are for another. The pairs that S bridges at over 140° are Np–S–Np at 5.22 Å (144°).", "No state is clearly lower than this one, of those found from ten collinear starts. The list's distances and energies, per Np, are from rougher runs with fewer k-points, on the structure relaxed from parallel spins. With the full k-points, and relaxed only where that promised a gain, the best other state lies 0.1 meV per Np lower. That is so slight that parallel spins are shown by convention. The list leaves out further states, from +12.7 up."]}}